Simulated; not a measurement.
{"series": "Ions by the loss of H from HfH(NMe2)ₙ, in the gas", "what_changes": "the number of NMe2 ligands, n", "about": "These values are gathered from the members' own records, and the series may have further members that aren't given here. A pair of members is compared in the methods that have both. The methods disagree on it if two put it in opposite orders, each by more than any stated margin, and it's otherwise too close to tell if one is within that margin. Signs are counted likewise. A percentage is null where the mean size is within the margin. Agreement between methods doesn't show that they're right.", "quantities": [{"quantity": "the threshold at 0 K of dissociative attachment, with the electron on what is lost, in eV", "methods_and_checks": ["A threshold is the least energy that an electron has to bring for the parts at rest, with no barrier or resonance calculated, and a negative one means that the step gives out energy. Single points in PySCF, in a triple-zeta basis with diffuse functions (quadruple zeta for CCSD(T)), on ωB97X-D3(BJ) structures, with a shared spin–orbit shift and, unless the value is vertical, zero-point energy. A member may never have been made. Each ion has the lowest form that any start reached. Other isomers weren't searched for, and may lie lower. Thresholds of attachment aren't checked against measurements."], "members": [{"member": "e⁻ + HfH → Hf + H⁻", "note": "One determinant may give only part of the spin–orbit lowering of the free Hf, so thresholds that produce it may be too high.", "ωB97M-V": 1.99, "PBE0-D3(BJ)": 2.07, "r²SCAN-D4": 2.13, "B2GP-PLYP-D3(BJ)": 2.14, "CCSD(T)": 2.08}, {"member": "e⁻ + HfH(NMe2) → Hf(NMe2) + H⁻", "ωB97M-V": 2.14, "PBE0-D3(BJ)": 2.27, "r²SCAN-D4": 2.29, "B2GP-PLYP-D3(BJ)": 2.33, "CCSD(T)": 2.23}, {"member": "e⁻ + HfH(NMe2)2 → Hf(NMe2)2 + H⁻", "ωB97M-V": 2.18, "PBE0-D3(BJ)": 2.46, "r²SCAN-D4": 2.65, "B2GP-PLYP-D3(BJ)": 2.4, "CCSD(T)": 2.1}, {"member": "e⁻ + HfH(NMe2)3 → Hf(NMe2)3 + H⁻", "ωB97M-V": 2.87, "PBE0-D3(BJ)": 2.82, "r²SCAN-D4": 2.76, "B2GP-PLYP-D3(BJ)": 3.0}], "agreement": {"margin": 0.05, "all methods": {"on_each_member's_sign": {"agree": 4, "disagree": 0}, "on_each_pair's_order": {"agree": 4, "disagree": 1, "too_close_to_tell": 1}}, "PBE0-D3(BJ) against ωB97M-V": {"on_each_member's_sign": {"agree": 4, "disagree": 0}, "on_each_pair's_order": {"agree": 5, "disagree": 0, "too_close_to_tell": 1}, "mean_difference": 0.11, "mean_absolute_difference_as_percent_of_the_mean_size": 5.9, "mean_absolute_difference_in_changes_between_members_as_percent_of_their_mean_size": 38.8}, "r²SCAN-D4 against ωB97M-V": {"on_each_member's_sign": {"agree": 4, "disagree": 0}, "on_each_pair's_order": {"agree": 5, "disagree": 0, "too_close_to_tell": 1}, "mean_difference": 0.162, "mean_absolute_difference_as_percent_of_the_mean_size": 9.5, "mean_absolute_difference_in_changes_between_members_as_percent_of_their_mean_size": 65.3}, "B2GP-PLYP-D3(BJ) against ωB97M-V": {"on_each_member's_sign": {"agree": 4, "disagree": 0}, "on_each_pair's_order": {"agree": 5, "disagree": 0, "too_close_to_tell": 1}, "mean_difference": 0.172, "mean_absolute_difference_as_percent_of_the_mean_size": 7.5, "mean_absolute_difference_in_changes_between_members_as_percent_of_their_mean_size": 11.6}, "CCSD(T) against ωB97M-V": {"on_each_member's_sign": {"agree": 3, "disagree": 0}, "on_each_pair's_order": {"agree": 1, "disagree": 0, "too_close_to_tell": 2}, "mean_difference": 0.0333, "mean_absolute_difference_as_percent_of_the_mean_size": 4.1, "mean_absolute_difference_in_changes_between_members_as_percent_of_their_mean_size": 89.5}}}, {"quantity": "the threshold at 0 K of dissociative ionisation, in eV", "methods_and_checks": ["A threshold is the least energy that an electron has to bring for the parts at rest, with no barrier or resonance calculated, and a negative one means that the step gives out energy. Single points in PySCF, in a triple-zeta basis with diffuse functions (quadruple zeta for CCSD(T)), on ωB97X-D3(BJ) structures, with a shared spin–orbit shift and, unless the value is vertical, zero-point energy. A member may never have been made. Each ion has the lowest form that any start reached. Other isomers weren't searched for, and may lie lower. The check that follows covers only the members that are marked as within it. On 16 measured thresholds of dissociative ionisation (of halomethanes, three hydrides and three carbonyls), ωB97M-V is off by a mean of 0.25 eV (2.1%), which passes the limit of 3% that was set beforehand, as do its trends."], "members": [{"member": "e⁻ + HfH → Hf⁺ + H + 2 e⁻", "note": "The spin–orbit shift, which is only rough for a transition metal's ions, is 0.11 eV for this value. In ωB97M-V, Hf⁺ is a mixture of spins (⟨S²⟩ is 0.91, against 0.75 for a pure doublet), and no energy is corrected for that. Its own record has more doubts.", "ωB97M-V": 9.21, "PBE0-D3(BJ)": 9.23, "r²SCAN-D4": 9.35, "B2GP-PLYP-D3(BJ)": 9.14, "CCSD(T)": 9.23}, {"member": "e⁻ + HfH(NMe2) → Hf(NMe2)⁺ + H + 2 e⁻", "note": "In the reference determinant of CCSD(T), Hf(NMe2)⁺ is a mixture of spins (⟨S²⟩ is 0.42, against 0.00 for a pure singlet), which makes CCSD(T) less sure.", "ωB97M-V": 8.8, "PBE0-D3(BJ)": 8.75, "r²SCAN-D4": 8.84, "B2GP-PLYP-D3(BJ)": 8.64, "CCSD(T)": 8.88}, {"member": "e⁻ + HfH(NMe2)2 → Hf(NMe2)2⁺ + H + 2 e⁻", "ωB97M-V": 8.82, "PBE0-D3(BJ)": 8.65, "r²SCAN-D4": 8.77, "B2GP-PLYP-D3(BJ)": 8.62, "CCSD(T)": 8.77}, {"member": "e⁻ + HfH(NMe2)3 → Hf(NMe2)3⁺ + H + 2 e⁻", "ωB97M-V": 8.87, "PBE0-D3(BJ)": 8.65, "r²SCAN-D4": 8.68, "B2GP-PLYP-D3(BJ)": 8.68}], "agreement": {"margin": 0.05, "all methods": {"on_each_member's_sign": {"agree": 4, "disagree": 0}, "on_each_pair's_order": {"agree": 3, "disagree": 2, "too_close_to_tell": 1}}, "PBE0-D3(BJ) against ωB97M-V": {"on_each_member's_sign": {"agree": 4, "disagree": 0}, "on_each_pair's_order": {"agree": 3, "disagree": 1, "too_close_to_tell": 2}, "mean_difference": -0.105, "mean_absolute_difference_as_percent_of_the_mean_size": 1.3, "mean_absolute_difference_in_changes_between_members_as_percent_of_their_mean_size": 65.6}, "r²SCAN-D4 against ωB97M-V": {"on_each_member's_sign": {"agree": 4, "disagree": 0}, "on_each_pair's_order": {"agree": 3, "disagree": 1, "too_close_to_tell": 2}, "mean_difference": -0.015, "mean_absolute_difference_as_percent_of_the_mean_size": 1.2, "mean_absolute_difference_in_changes_between_members_as_percent_of_their_mean_size": 84.4}, "B2GP-PLYP-D3(BJ) against ωB97M-V": {"on_each_member's_sign": {"agree": 4, "disagree": 0}, "on_each_pair's_order": {"agree": 3, "disagree": 0, "too_close_to_tell": 3}, "mean_difference": -0.155, "mean_absolute_difference_as_percent_of_the_mean_size": 1.7, "mean_absolute_difference_in_changes_between_members_as_percent_of_their_mean_size": 32.8}, "CCSD(T) against ωB97M-V": {"on_each_member's_sign": {"agree": 3, "disagree": 0}, "on_each_pair's_order": {"agree": 2, "disagree": 0, "too_close_to_tell": 1}, "mean_difference": 0.0167, "mean_absolute_difference_as_percent_of_the_mean_size": 0.6, "mean_absolute_difference_in_changes_between_members_as_percent_of_their_mean_size": 31.7}}}, {"quantity": "the threshold at 0 K of dissociative attachment, with the electron on what remains, in eV", "methods_and_checks": ["A threshold is the least energy that an electron has to bring for the parts at rest, with no barrier or resonance calculated, and a negative one means that the step gives out energy. Single points in PySCF, in a triple-zeta basis with diffuse functions (quadruple zeta for CCSD(T)), on ωB97X-D3(BJ) structures, with a shared spin–orbit shift and, unless the value is vertical, zero-point energy. A member may never have been made. Each ion has the lowest form that any start reached. Other isomers weren't searched for, and may lie lower. Thresholds of attachment aren't checked against measurements."], "members": [{"member": "e⁻ + HfH(NMe2)2 → Hf(NMe2)2⁻ + H", "ωB97M-V": 3.03, "PBE0-D3(BJ)": 2.96, "r²SCAN-D4": 3.08, "B2GP-PLYP-D3(BJ)": 2.96, "CCSD(T)": 2.88}, {"member": "e⁻ + HfH(NMe2)3 → Hf(NMe2)3⁻ + H", "ωB97M-V": 3.52, "PBE0-D3(BJ)": 3.31, "r²SCAN-D4": 3.35, "B2GP-PLYP-D3(BJ)": 3.3}], "agreement": {"margin": 0.05, "all methods": {"on_each_member's_sign": {"agree": 2, "disagree": 0}, "on_each_pair's_order": {"agree": 1, "disagree": 0}}, "PBE0-D3(BJ) against ωB97M-V": {"on_each_member's_sign": {"agree": 2, "disagree": 0}, "on_each_pair's_order": {"agree": 1, "disagree": 0}, "mean_difference": -0.14, "mean_absolute_difference_as_percent_of_the_mean_size": 4.3, "mean_absolute_difference_in_changes_between_members_as_percent_of_their_mean_size": 28.6}, "r²SCAN-D4 against ωB97M-V": {"on_each_member's_sign": {"agree": 2, "disagree": 0}, "on_each_pair's_order": {"agree": 1, "disagree": 0}, "mean_difference": -0.06, "mean_absolute_difference_as_percent_of_the_mean_size": 3.4, "mean_absolute_difference_in_changes_between_members_as_percent_of_their_mean_size": 44.9}, "B2GP-PLYP-D3(BJ) against ωB97M-V": {"on_each_member's_sign": {"agree": 2, "disagree": 0}, "on_each_pair's_order": {"agree": 1, "disagree": 0}, "mean_difference": -0.145, "mean_absolute_difference_as_percent_of_the_mean_size": 4.4, "mean_absolute_difference_in_changes_between_members_as_percent_of_their_mean_size": 30.6}}}]}